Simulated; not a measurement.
{"material": "amorphous HfO₂", "defect": "Se in place of Hf", "method": "These results are calculated by density functional theory, in the hybrid HSE06 unless a key names another functional. The film is modelled by 6 periodic cells, with no surface, which were chosen from 12 for a low energy and a wide gap. First the learned potential PET-MAD-S 1.6 quenched them from the melt at about 70 K/ps, with springs to keep hot anions from pairing. r²SCAN then aged each by keeping whichever of over 100 local disturbances lowered it, and r²SCAN+rVV10 relaxed it to zero stress. Plain r²SCAN then relaxed its atoms once more. Each site is a random Hf atom of a cell. The film only relaxes about the defect, and isn't melted or annealed with it, so an impurity that was there during growth may be bonded otherwise. Our plane-wave PAW DFT code relaxed each charge at fixed volume and spin, first in r²SCAN (500 eV) from distorted starts and from the neighbouring charges' structures, and then in HSE06 (450 eV) from the best of those, at Γ. Spin–orbit coupling and zero-point motion are left out. Charged cells have Kumagai and Oba's correction, and vertical levels that of Gake et al., both in our own code, with the film's dielectric constants from perturbation theory in r²SCAN, at Γ in one to three of its cells.", "known_error": "In our tests, mostly on vacancies, H and main-group guests in oxides and nitrides, a site's thermodynamic level in HSE06 moved by 0.05 eV in VASP at the same structures (root mean square), by 0.2 in a cell four times as large, and by 0.2 with 60% more starts, which moved a mean of six sites by 0.1. Most hardly moved, and a few by 1 eV or more. Those starts moved HSE06's vertical levels by 0.4 eV, and formation energies in both HSE06 and r²SCAN by 0.2, apart from two sites in Si₃N₄. Where we compared them, HSE06's gaps of such cells lay from about 1.5 eV under measured ones (SiO₂ and AlN) to about 1 over (Nb₂O₅), so whether a level near an edge is in a real film's gap isn't settled.", "check_against_measurements": "In HSE06, eleven vertical levels in amorphous oxides were 0.9 eV from measured absorption, photoemission and detrapping energies (root mean square), which misses our bar of 0.6, though an absorption also has the attraction that these leave out. The error in a change was 1.2 eV, against 2.1 for predicting none. HSE06's thermodynamic levels in two silicate glasses failed against redox potentials in melts: under 80% of pairs were in order, and changes were worse than predicting none. A melt compensates each charge and these cells don't, and the errors follow the defect's charge, by about 1 eV for each unit.", "definitions": "A level is the Fermi level at which two relaxed charges are equal in energy, whatever barrier lies between them. A vertical level keeps the atoms of its first charge, and has no attraction between electron and hole. Each method's edges are its own highest filled and lowest empty levels of the same cell with nothing added. They can be tail states, and they and the film's own traps can lie on the miscoordinated atoms that a fast quench leaves. U is the level at which a charge gains an electron less that at which it loses one. It is given only at sites where every carrier is on or beside the defect, and the spin on the Se changes in both steps with no bond between anions made or broken, so its mean needn't be the difference of the mean levels. A carrier counts as spread if under about half of it lies in a sphere of 15 atoms' volume. So small a cell can't hold a shallow, hydrogen-like state. A state with no unpaired electron is spin-restricted. Each method has its own state of each charge, which is the lowest that it found, except that one with a spread carrier has to be 0.7 eV lower to count, and one with a carrier trapped elsewhere 0.5 eV. Charges that weren't tried can be lower, as the film itself can trap further carriers. A bond is any contact within 0.45 Å of the covalent radii's sum that no third atom bridges at over 80°. Formation energies have the Fermi level at the method's own valence edge, and exchange atoms with trigonal Se and hcp Hf. They leave out what the glass itself gained, where undoing the defect shows a gain. If the Se held all the change, its formal valence would be the charge plus 4. An atom's spin or share is that in its Voronoi cell.", "charges_tried": ["+2", "+1", "0", "−1"], "site": "5 of 6", "place_angstrom": [7.2, 9.42, 6.94], "bonds_of_the_Hf_that_was_there_in_r2scan": "O at 1.96, O at 2.04, O at 2.06, O at 2.15, O at 2.20, O at 2.46 Å", "the_host_cells_atoms_by_number_of_bonds_in_r2scan": {"Hf": {"5": 1, "6": 17, "7": 16, "8": 1, "9": 1}, "O": {"2": 2, "3": 48, "4": 22}}, "structure_before_relaxing_made_from_the_r2scan_host": {"lattice_angstrom": [[11.121, 0.202, -0.323], [0.203, 11.042, -0.149], [-0.323, -0.149, 10.817]], "positions_angstrom": {"Hf1": [4.98, 5.27, 3.17], "Hf2": [10.66, 5.91, 9.07], "Hf3": [10.78, 9.32, 4.62], "Hf4": [8.72, 0.39, 9.89], "Hf5": [2.32, 7.56, 9.04], "Hf6": [1.1, 0.61, 3.82], "Hf7": [5.89, 2.84, 9.09], "Hf8": [9.4, 3.11, 7.99], "Hf9": [2.0, 3.44, 8.98], "Hf10": [10.93, 4.09, 4.29], "Hf11": [3.6, 10.79, 1.56], "Hf12": [7.27, 9.58, 3.83], "Hf13": [7.41, 6.51, 8.43], "Hf14": [3.95, 2.83, 0.96], "Hf15": [3.06, 3.45, 5.33], "Hf16": [5.07, 8.08, 0.46], "Hf17": [4.77, 7.04, 6.09], "Hf18": [9.9, 5.91, 1.85], "Hf19": [1.32, 6.04, 6.31], "Hf20": [1.15, 1.34, 0.29], "Hf21": [9.69, 2.65, 1.61], "Hf22": [2.74, 8.35, 3.7], "Hf23": [10.43, 8.99, 8.41], "Hf24": [6.66, 0.23, 1.15], "Hf25": [2.11, 5.66, 0.87], "Hf26": [8.87, 1.4, 5.24], "Hf27": [3.83, 10.67, 5.91], "Hf28": [0.79, 0.04, 7.75], "Hf29": [5.41, 1.33, 4.02], "Hf30": [8.52, 8.48, 0.38], "Hf31": [6.93, 5.32, 0.62], "Hf32": [4.43, 10.72, 9.2], "Hf33": [6.43, 3.91, 5.71], "Hf34": [0.59, 8.79, 1.26], "Hf35": [8.18, 6.65, 5.09], "O36": [8.67, 4.35, 1.07], "O37": [10.14, 7.97, 1.64], "O38": [5.57, 1.1, 10.1], "O39": [9.6, 5.77, 3.84], "O40": [1.12, 7.64, 5.08], "O41": [0.56, 7.69, 10.29], "O42": [5.56, 6.47, 1.66], "O43": [5.19, 10.17, 0.38], "O44": [9.01, 8.42, 4.2], "O45": [1.25, 2.38, 4.8], "O46": [3.94, 3.25, 9.78], "O47": [5.96, 7.8, 7.59], "O48": [0.91, 9.47, 3.23], "O49": [6.46, 4.76, 9.46], "O50": [1.7, 5.43, 9.55], "O51": [2.92, 0.15, 7.9], "O52": [0.31, 6.98, 7.92], "O53": [10.58, -0.02, 9.11], "O54": [3.12, 10.57, 3.61], "O55": [3.07, 6.75, 7.3], "O56": [9.07, 7.45, 9.44], "O57": [3.5, 6.95, 0.02], "O58": [9.49, 2.67, 3.74], "O59": [3.82, 1.52, 5.39], "O60": [0.0, 3.83, 8.78], "O61": [4.81, 3.33, 3.99], "O62": [5.56, 10.47, 4.6], "O63": [1.73, 7.18, 2.15], "O64": [0.06, 5.55, 0.54], "O65": [4.97, 1.23, 2.02], "O66": [7.13, 9.21, 1.81], "O67": [4.55, 5.03, 5.66], "O68": [10.21, 1.58, 6.78], "O69": [8.44, 3.38, 6.28], "O70": [6.57, 8.01, 5.03], "O71": [6.51, 7.24, 10.26], "O72": [10.36, 2.31, -0.39], "O73": [5.53, 10.49, 7.42], "O74": [10.8, 5.14, 6.0], "O75": [7.87, 2.03, 8.84], "O76": [2.0, 3.34, 0.27], "O77": [7.16, 0.42, 3.14], "O78": [8.53, 7.67, 6.91], "O79": [7.39, 10.06, 10.35], "O80": [1.75, 4.89, 4.66], "O81": [3.7, 8.69, 5.56], "O82": [8.36, -1.0, 8.35], "O83": [6.99, 5.67, 6.59], "O84": [2.42, 1.56, 2.18], "O85": [3.38, 4.58, 2.01], "O86": [4.05, 6.82, 4.01], "O87": [1.18, 1.61, 9.02], "O88": [6.84, 5.29, 4.09], "O89": [5.77, 3.83, 1.31], "O90": [3.92, 8.78, 2.04], "O91": [2.39, 3.99, 7.09], "O92": [8.87, 5.04, 8.53], "O93": [8.27, 1.39, 0.86], "O94": [10.12, 9.84, -0.04], "O95": [8.08, 10.58, 5.48], "O96": [11.11, 1.24, 1.8], "O97": [1.44, 9.28, 8.47], "O98": [1.82, 10.35, 0.72], "O99": [5.49, 3.0, 7.24], "O100": [10.67, 9.74, 6.53], "O101": [1.69, 10.79, 5.66], "O102": [6.91, 2.06, 5.01], "O103": [10.45, 11.26, 4.11], "O104": [3.31, 0.96, -0.1], "O105": [8.13, 6.72, 1.45], "O106": [3.96, 8.71, 9.39], "O107": [11.02, 4.19, 2.27], "Se108": [7.2, 9.42, 6.94]}}, "gap_in_hse06_ev": 5.72, "gap_in_r2scan_ev": 4.56, "levels": [{"charges": "+2/+1", "above_valence_edge_in_hse06_ev": 2.11, "below_conduction_edge_in_hse06_ev": 3.61, "above_valence_edge_in_r2scan_ev": 1.14}, {"charges": "+1/0", "above_valence_edge_in_hse06_ev": 0.79, "below_conduction_edge_in_hse06_ev": 4.93, "above_valence_edge_in_r2scan_ev": 0.1}, {"charges": "0/−1", "above_valence_edge_in_hse06_ev": 3.83, "below_conduction_edge_in_hse06_ev": 1.89, "above_valence_edge_in_r2scan_ev": 2.82}, {"charges": "+2/0", "above_valence_edge_in_hse06_ev": 1.45, "below_conduction_edge_in_hse06_ev": 4.27, "above_valence_edge_in_r2scan_ev": 0.62}], "vertical_levels": [{"from_charge": "+2", "to_charge": "+1", "above_valence_edge_in_hse06_ev": 4.9, "below_conduction_edge_in_hse06_ev": 0.82}, {"from_charge": "+1", "to_charge": "+2", "above_valence_edge_in_hse06_ev": -0.19, "below_conduction_edge_in_hse06_ev": 5.91, "notes_on_hse06": ["Here it lies within the valence band."]}, {"from_charge": "+1", "to_charge": "0", "above_valence_edge_in_hse06_ev": 2.63, "below_conduction_edge_in_hse06_ev": 3.09}, {"from_charge": "−1", "to_charge": "0", "above_valence_edge_in_hse06_ev": 0.95, "below_conduction_edge_in_hse06_ev": 4.76}], "u_by_charge_in_hse06_ev": {"+1": -1.32, "0": 3.04}, "states_in_hse06": [{"charge": "+2", "unpaired_electrons": 0, "lowest_of_the_charges_tried_at_fermi_levels": "below 1.45 eV", "formation_energy_in_r2scan_ev": 7.48, "correction_included_in_hse06_ev": -0.04, "bonds_of_the_added_Se": "O at 1.61, O at 1.63, O at 1.64, O at 1.66 Å", "unpaired_electrons_tried_in_either_method": [0], "starts": {"HSE06": 1, "r²SCAN": 19}, "largest_force_ev_per_angstrom": 0.038, "relaxed_positions_of_atoms_that_moved_over_0.15_angstrom": {"Hf1": [4.98, 5.08, 3.16], "Hf4": [8.76, 0.47, 10.06], "Hf6": [0.95, 0.59, 3.74], "Hf7": [5.88, 2.79, 9.23], "Hf8": [9.47, 3.03, 8.17], "Hf12": [7.1, 9.51, 3.87], "Hf14": [3.85, 2.86, 1.18], "Hf17": [4.74, 6.89, 5.83], "Hf23": [10.62, 9.04, 8.59], "Hf26": [8.81, 1.6, 5.23], "Hf27": [3.63, 10.66, 5.69], "Hf33": [6.49, 4.03, 6.06], "Hf35": [8.2, 6.66, 4.8], "O38": [5.55, 1.05, 10.25], "O39": [9.76, 5.85, 3.75], "O44": [8.94, 8.59, 4.3], "O47": [6.76, 8.48, 7.42], "O51": [3.04, 0.02, 7.78], "O56": [9.12, 7.52, 9.26], "O61": [4.29, 3.12, 3.49], "O67": [4.57, 4.78, 5.33], "O69": [8.4, 3.4, 6.48], "O70": [6.42, 7.8, 4.75], "O73": [5.93, 10.92, 7.65], "O77": [7.16, 0.4, 3.3], "O78": [8.56, 6.61, 6.65], "O82": [8.38, -0.79, 8.32], "O83": [6.1, 5.88, 7.03], "O85": [3.37, 4.74, 1.87], "O86": [3.91, 6.67, 3.96], "O88": [6.86, 5.17, 4.27], "O89": [5.8, 3.86, 1.48], "O92": [8.88, 4.95, 8.72], "O94": [10.18, 9.76, -0.21], "O95": [7.78, 10.55, 5.8], "O99": [5.5, 2.96, 7.39], "O101": [1.54, 10.75, 5.62], "O102": [6.82, 2.32, 4.96], "O103": [10.3, 11.29, 4.18], "O106": [4.11, 8.71, 9.3], "Se108": [7.24, 10.02, 7.28]}}, {"charge": "+1", "unpaired_electrons": 1, "carriers": "on or beside the defect", "formation_energy_in_r2scan_ev": 8.62, "correction_included_in_hse06_ev": -0.09, "bonds_of_the_added_Se": "O at 1.68, O at 1.69, O at 1.70, O at 2.04 Å", "atoms_with_most_spin": [{"atom": "O95", "spin": 0.29, "from_the_added_atom_angstrom": 2.0, "bonds": "Se at 2.04, Hf at 2.10, Hf at 2.13 Å"}, {"atom": "O47", "spin": 0.26, "from_the_added_atom_angstrom": 1.7, "bonds": "Se at 1.70, Hf at 2.18 Å"}, {"atom": "Se108", "spin": 0.25}], "other_minima": [{"uncorrected_energy_over_this_in_hse06_ev": -0.28, "unpaired_electrons": 1, "carriers": "some trapped elsewhere in the film"}], "unpaired_electrons_tried_in_either_method": [1], "starts": {"HSE06": 2, "r²SCAN": 20}, "largest_force_ev_per_angstrom": 0.041, "relaxed_positions_of_atoms_that_moved_over_0.15_angstrom": {"Hf4": [8.73, 0.65, 9.76], "Hf8": [9.38, 3.56, 7.59], "Hf10": [10.71, 3.92, 4.43], "Hf12": [7.17, 9.47, 3.94], "Hf14": [3.91, 2.86, 1.12], "Hf15": [2.85, 3.38, 5.19], "Hf17": [4.62, 6.93, 5.84], "Hf21": [9.78, 2.77, 1.48], "Hf24": [6.81, 0.27, 1.21], "Hf26": [8.67, 1.3, 4.79], "Hf27": [3.78, 10.7, 5.72], "Hf28": [0.97, -0.12, 7.78], "Hf33": [6.22, 4.1, 5.99], "Hf35": [8.11, 6.52, 5.13], "O38": [5.73, 1.05, 10.08], "O41": [0.64, 7.57, 10.33], "O43": [5.35, 10.12, 0.4], "O45": [1.14, 2.3, 4.7], "O47": [6.43, 8.51, 8.1], "O51": [3.1, -0.13, 7.83], "O53": [10.47, 0.09, 8.79], "O58": [9.27, 2.66, 3.48], "O61": [4.36, 3.17, 3.54], "O62": [5.48, 10.55, 4.45], "O66": [7.31, 9.35, 1.91], "O67": [4.35, 4.85, 5.39], "O68": [9.85, 2.35, 6.02], "O69": [8.13, 4.59, 6.29], "O70": [6.4, 7.87, 4.92], "O73": [5.88, 10.82, 7.38], "O74": [10.73, 4.94, 6.2], "O75": [8.02, 2.26, 8.63], "O77": [7.28, 0.54, 3.28], "O78": [8.51, 7.3, 6.89], "O79": [7.61, 10.16, 10.41], "O80": [1.49, 4.82, 4.69], "O82": [8.28, -0.85, 8.19], "O83": [6.05, 6.01, 6.98], "O85": [3.3, 4.68, 1.89], "O86": [3.88, 6.73, 3.94], "O87": [1.31, 1.52, 8.92], "O88": [6.63, 5.28, 4.24], "O92": [8.85, 5.17, 8.73], "O93": [8.28, 1.57, 0.77], "O94": [10.31, 9.85, -0.28], "O97": [1.43, 9.26, 8.66], "O99": [5.4, 3.03, 7.42], "O102": [6.84, 2.37, 5.1], "O104": [3.42, 0.84, -0.15], "Se108": [7.14, 9.72, 7.14]}}, {"charge": "0", "unpaired_electrons": 0, "carriers": "on or beside the defect", "lowest_of_the_charges_tried_at_fermi_levels": "above 1.45 eV and below 3.83 eV", "formation_energy_in_r2scan_ev": 8.72, "bonds_of_the_added_Se": "O at 1.69, O at 1.70, O at 1.73 Å", "other_minima": [{"uncorrected_energy_over_this_in_hse06_ev": 0.34, "unpaired_electrons": 0}], "unpaired_electrons_tried_in_either_method": [0, 2], "starts": {"HSE06": 2, "r²SCAN": 37}, "largest_force_ev_per_angstrom": 0.039, "relaxed_positions_of_atoms_that_moved_over_0.15_angstrom": {"Hf3": [10.55, 9.34, 4.45], "Hf4": [8.68, 0.66, 9.69], "Hf8": [9.33, 3.52, 7.5], "Hf9": [1.92, 3.31, 8.98], "Hf10": [10.76, 3.93, 4.44], "Hf11": [3.75, 10.77, 1.59], "Hf12": [7.27, 9.41, 3.93], "Hf17": [4.69, 6.98, 5.92], "Hf19": [1.12, 6.16, 6.26], "Hf20": [1.27, 1.34, 0.39], "Hf21": [9.79, 2.78, 1.48], "Hf23": [10.17, 8.98, 8.21], "Hf24": [6.83, 0.3, 1.21], "Hf26": [8.77, 1.28, 4.72], "Hf28": [0.87, -0.16, 7.78], "Hf29": [5.55, 1.39, 4.08], "Hf33": [6.22, 4.03, 5.75], "Hf34": [0.69, 8.8, 1.13], "Hf35": [8.12, 6.47, 5.14], "O38": [5.73, 1.07, 10.01], "O40": [0.95, 7.66, 4.97], "O41": [0.79, 7.36, 10.48], "O43": [5.37, 10.13, 0.4], "O44": [8.94, 8.12, 4.12], "O47": [6.05, 8.25, 7.75], "O50": [1.67, 5.31, 9.45], "O51": [2.98, -0.12, 7.92], "O53": [10.13, 0.09, 8.41], "O55": [2.89, 6.73, 7.2], "O57": [3.61, 6.78, -0.11], "O58": [9.28, 2.71, 3.44], "O60": [-0.13, 3.7, 8.88], "O66": [7.38, 9.37, 1.9], "O67": [4.32, 5.0, 5.49], "O68": [9.97, 2.36, 5.97], "O69": [8.17, 4.48, 6.11], "O70": [6.43, 7.79, 4.88], "O72": [10.46, 2.05, -0.4], "O73": [5.64, 10.69, 7.4], "O74": [10.75, 5.01, 6.21], "O75": [7.98, 2.28, 8.58], "O77": [7.3, 0.59, 3.22], "O78": [8.53, 7.42, 6.9], "O79": [7.67, 10.19, 10.44], "O80": [1.56, 4.86, 4.81], "O82": [7.95, -1.08, 8.18], "O83": [6.24, 5.9, 6.84], "O84": [2.57, 1.54, 2.19], "O87": [1.19, 1.4, 9.07], "O88": [6.69, 5.28, 4.11], "O91": [2.44, 3.52, 7.11], "O93": [8.25, 1.63, 0.75], "O94": [10.39, 9.79, -0.45], "O95": [8.6, 10.39, 5.05], "O96": [11.23, 1.35, 1.82], "O97": [1.22, 9.24, 8.73], "O100": [10.81, 9.6, 6.36], "O101": [1.76, 10.92, 5.69], "O102": [6.95, 2.15, 5.28], "O103": [10.62, 11.31, 3.95], "Se108": [6.88, 9.54, 7.01]}}, {"charge": "−1", "unpaired_electrons": 1, "carriers": "on or beside the defect", "lowest_of_the_charges_tried_at_fermi_levels": "above 3.83 eV", "formation_energy_in_r2scan_ev": 11.54, "correction_included_in_hse06_ev": 0.24, "bonds_of_the_added_Se": "O at 1.72, O at 1.74 Å", "atoms_with_most_spin": [{"atom": "Se108", "spin": 0.55}, {"atom": "O82", "spin": 0.13, "from_the_added_atom_angstrom": 1.7, "bonds": "Se at 1.72, Hf at 2.20, Hf at 2.35 Å"}], "other_minima": [{"uncorrected_energy_over_this_in_hse06_ev": 0.18, "unpaired_electrons": 1}], "unpaired_electrons_tried_in_either_method": [1], "starts": {"HSE06": 2, "r²SCAN": 26}, "largest_force_ev_per_angstrom": 0.012, "relaxed_positions_of_atoms_that_moved_over_0.15_angstrom": {"Hf3": [10.53, 9.48, 4.47], "Hf19": [1.19, 6.23, 6.18], "Hf23": [10.34, 8.89, 8.15], "O40": [0.92, 7.75, 4.96], "O44": [8.92, 8.31, 4.1], "O47": [5.72, 7.41, 7.62], "O53": [10.45, -0.22, 9.02], "O55": [2.91, 6.71, 7.2], "O62": [5.57, 10.5, 4.76], "O70": [6.45, 7.79, 4.87], "O73": [5.72, 10.56, 7.63], "O78": [8.66, 7.58, 6.91], "O82": [8.24, -0.78, 8.13], "O83": [7.18, 5.56, 6.58], "O86": [3.9, 6.77, 3.94], "O91": [2.53, 3.69, 7.15], "O94": [10.03, 10.01, 0.23], "O95": [8.52, 10.57, 5.08], "O103": [10.61, 11.46, 4.06], "Se108": [7.07, 9.52, 7.28]}}]}